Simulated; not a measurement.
{"formula": "Sr2Cu2Sn", "space_group": "Immm", "property": "relaxed structure and formation energy", "method": {"name": "r²SCAN", "program": "dft", "known_error": "On alloys and other crystals with few anions or none in our tests, it missed measured formation enthalpies by 0.05 eV per atom and volumes by 1.5% on average. Its competing phases and elements may have used any of our builds. Put on one zero, their energies agreed within 0.13 meV per atom in nine of ten, but about one magnetic run in fifty ended in another state."}, "notes": ["A learned potential took the relaxation's first steps, and DFT finished it. No distortion of lower symmetry was looked for, except any that an order of spins or orbitals brings, so the crystal may be unstable against one.", "The values with spin–orbit coupling rest on a further run, with no atom moved. All the others leave it out.", "The hull is built from a list of measured and predicted phases of these elements, in the same method. Most of those were relaxed by a learned potential and then loosely by DFT, which in a few left the potential's cell as it was.", "In our tests the cohesive energies of 22 transition metals missed by 0.4 eV per atom on average, and a compound carries its elements' errors in proportion.", "The states at the Fermi level are averaged over about 0.1 eV.", "The formation energy is relative to fcc Sr (ferromagnetic in r²SCAN, unlike the real metal; the moments lower that metal by about 8 meV per Sr atom), fcc Cu and grey Sn.", "Our list of phases has no other structure of this formula, so none was compared.", "r²SCAN puts grey tin, the reference for Sn, about 0.1 eV per atom too far below white tin, the metal (against the real difference in Mehl et al., arXiv:2010.07168). So a metal's formation energy can be about 0.1 eV too high for each Sn atom, as our fit to measured intermetallics also finds, with a wide scatter. That changes its energy above the hull only where elemental Sn is a competing phase."], "values": {"formation_energy_eV_per_atom": -0.329, "energy_above_hull_meV_per_atom": 123, "cohesive_energy_eV_per_atom": 3.26, "band_gap_eV": 0.0, "states_at_fermi_level_per_eV_per_atom": 0.26, "unenhanced_sommerfeld_coefficient_mJ_per_K2_per_mol_of_atoms": 0.61, "density_g_per_cm3": 5.62, "volume_Å3_per_atom": 24.86, "magnetic_order": "none", "formation_energy_with_spin_orbit_eV_per_atom": -0.329, "band_gap_with_spin_orbit_eV": 0.0, "states_at_fermi_level_with_spin_orbit_per_eV_per_atom": 0.26, "dimensions_of_bonding": 3, "is_polar": false, "nearest_neighbours_Å": {"Cu–Cu": 2.54, "Cu–Sn": 2.82, "Sr–Cu": 3.22}, "neighbours": {"Sr": "6 Cu (4 at 3.22 and 2 at 3.23 Å), 4 Sn (2 at 3.46 and 2 at 3.60 Å) and 5 Sr (1 at 3.74 and 4 at 3.82 Å)", "Cu": "2 Cu at 2.54 and 3.29 Å, 2 Sn at 2.82 Å and 6 Sr (4 at 3.22 and 2 at 3.23 Å)", "Sn": "4 Cu at 2.82 Å and 8 Sr (4 at 3.46 and 4 at 3.60 Å) [icosahedron]"}, "lowest_mixture_of_other_formulas": [{"formula": "Sr2Sn", "space_group": "Pnma", "share_of_atoms": 0.6, "formation_energy_eV_per_atom": -0.753, "structure_is_from": "the Materials Project"}, {"formula": "Cu", "share_of_atoms": 0.4}], "energy_above_that_mixture_meV_per_atom": 123}, "structure": {"cell": {"a": 4.59, "b": 5.828, "c": 9.293}, "sites": [["Sr", "4i", 0, 0, 0.2989], ["Cu", "4g", 0, 0.2821, 0], ["Sn", "2b", 0, 0.5, 0.5]], "relaxed_in": "r²SCAN", "before_relaxation": {"source": "a calculated one from the Alexandria database", "space_group": "Immm", "cell": {"a": 4.583, "b": 5.969, "c": 9.307}, "sites": [["Sr", "4i", 0, 0, 0.2978], ["Cu", "4g", 0, 0.2846, 0], ["Sn", "2b", 0, 0.5, 0.5]]}}, "notes_on_the_results": {"notes": ["No lower state came from starting with parallel spins.", "Its electrons could fill whole bands, but these overlap the next by at least 0.71 eV."]}, "run_times": {"relaxation_and_ground_state": ["The learned potential PET-MAD, first guess at the structure, which DFT may not use (5 atoms): 14 s on 4 vCPUs (AMD EPYC).", "r²SCAN single point, 5 runs (5 atoms): from 6 s (240 k-points, light settings) to 13 s (784 k-points) on 4 vCPUs, summing to 46 s.", "r²SCAN relaxation (5 atoms, 300 k-points, 5 steps): 19 s on 4 vCPUs (AMD EPYC).", "r²SCAN relaxation (5 atoms, 784 k-points, 4 steps): 10 s on 16 vCPUs (Intel Xeon).", "r²SCAN single point with band energies, 2 runs (5 atoms, 432 k-points): 13 s (bands at 322 k-points) and 18 s (bands at 979 k-points) on 16 vCPUs (AMD EPYC).", "r²SCAN single point with band energies, 2 runs (5 atoms, 432 k-points): 12 s (bands at 59 k-points) and 13 s (bands at 26 k-points) on 4 vCPUs.", "r²SCAN single point with density of states (5 atoms, 245 k-points, 1,960-point k-mesh for the density of states): 16 s on 4 vCPUs (Intel Xeon).", "r²SCAN+SOC single point with density of states (5 atoms, 245 k-points, 1,960-point k-mesh for the density of states): 21 s on 16 vCPUs (AMD EPYC).", "Together these used 25 vCPU-minutes."]}}